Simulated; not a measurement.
{"subject": "Diffusion of one Zn adatom at a close-packed step of Mo(110)", "series": ["Adatoms at a close-packed step of Mo(110), in which the adatom changes", "Zn adatoms at a close-packed step of metals' bcc (110) faces, in which the substrate's metal changes"], "substrate": "The cell has Mo₈₀ and one adatom, in 10.89 × 11.76 Å at 90°, and is 24.7 Å high. It was cut from the bcc crystal (a = 3.143 Å in r²SCAN+rVV10), with close-packed rows along x, and its lowest 40 atoms are held. The slab is the vicinal (5 4 1) face, whose straight steps have no kinks and lie only four or five rows apart. The clean slab was relaxed in each semilocal method, also from one random shake, which found nothing lower by over 0.02 eV. No other reconstruction was tried, whatever the real face does.", "method": {"r²SCAN+rVV10": "Plane-wave PAW in the DFT code, with a cutoff of 450 eV (the middle of a smooth one), 3 × 3 k-points centred on Γ, Gaussian smearing of 0.15 eV extrapolated to zero, and a dipole correction. Sites and saddles were run without spin, unless a test of each found a lower magnetic state. Each site and saddle is converged to 0.03 eV/Å on DFT's own forces, and each saddle's DFT curvature along its path is negative or nearly zero, unless a doubt says otherwise. Forces had an SCF tolerance of 1e-6 eV an atom, which is looser than the default. Each energy had the default, and the program's search for lower electronic states. In a magnetic slab that search keeps the order of the slab's moments.", "PBEsol": "Converged in the same way at its own lattice constant (-0.4%), with a cutoff of 420 eV. Its points began at r²SCAN+rVV10's, and it had no search of its own for other sites or paths.", "RPBE": "Converged in the same way at its own lattice constant (+1.0%), with a cutoff of 420 eV. Its points began at r²SCAN+rVV10's, and it had no search of its own for other sites or paths.", "search": "The learned potential PET-MAD-S v1.6.0 and then PET-OMAD-S v1.0.0, corrected to this case's 32 r²SCAN+rVV10 points, proposed the structures. From 25 unlike places it found 4 sites and traced 5 paths between sites, and 2 exchanges with one surface atom, of which DFT followed the lowest if it came within about 0.6 eV of the hops. Every energy here is DFT's, but which sites a saddle joins, and the stability of each point in other directions, rest on that corrected potential. An exchange that DFT didn't follow can still end far below the adatom's lowest site.", "left_out": "The energies have no zero-point or thermal part, and no spin–orbit coupling. The cell is neutral, and the surface has no defects but those named."}, "known_errors": ["Against 5 measured barriers along steps, r²SCAN+rVV10's median error is 35% (0.27 eV), and against 10 measured Ehrlich–Schwoebel barriers it is 0.15 eV (120% of their mean size), with 0.68 eV the worst. PBEsol's are 39% and 136%, and RPBE's 30% and 98%. Always guessing the median measured value would err by 18% and 0.05 eV (44%), so both miss our marks. It was noticed afterwards that one measured descent probably counts from a trap at the step's brink. Counted so, r²SCAN+rVV10's median error falls to 0.10 eV (85%), which still misses. Real steps have kinks, at which descent can be easier. On flat faces, mostly of metals, r²SCAN+rVV10's barriers have a median error of 26% against 87 measurements, which misses our mark of 20%.", "Against 26 measured adsorption energies of metal atoms, nearly all on metals, r²SCAN+rVV10's median error is 26% (0.53 eV; always guessing the measured median gives 15%), and it binds too strongly in 21. That misses our mark of 10%.", "A harder search from other starts, begun on another potential, was made for 7 random cases of this sort (1 slower one had not ended, and may do worse). It changed none of 27 barriers by over 0.03 eV, and 1 more had a value in only one of the searches. Rearranged structures are only met by chance, and it met one over 0.1 eV below the usual search's lowest in none of those cases.", "In 4 random cases at steps, one more layer with a finer k-mesh and more vacuum changed barriers by a mean of 0.02 eV (4% of their mean size) and at most 0.05 eV, and adsorption energies by a mean of 0.01 eV (1% or less of their mean size) and at most 0.01 eV. It changed one case's Ehrlich–Schwoebel barriers by more, from +0.09 to -0.06 eV by a hop, and from -0.07 to -0.16 by exchange. Wider terraces weren't tried. "], "meanings": "An adsorption energy is from the clean slab and the free atom, and is negative where the atom binds. The terrace's hop runs along the step, between the first and second rows behind the edge's own. A barrier for descending counts from the lowest site at the brink, or from the terrace's if the brink has none. An Ehrlich–Schwoebel barrier is the descent's saddle less that of the terrace's hop. In an exchange the adatom takes the place of an atom of the edge, and pushes it out to the step's foot. Exchange on the terrace and along the foot isn't covered, though on some (100) faces it is the terrace's easier move.", "doubts": ["Some of these results are doubtful; see the notes after them."], "energies_eV": {"barrier for hopping on the terrace": {"r²SCAN+rVV10": 0.265, "PBEsol": 0.251, "RPBE": 0.182}, "barrier for hopping along the step's foot": {"r²SCAN+rVV10": 0.372, "PBEsol": 0.348, "RPBE": 0.283}, "barrier for descending by a hop": {"r²SCAN+rVV10": 0.511, "PBEsol": 0.495, "RPBE": 0.337}, "Ehrlich–Schwoebel barrier, by a hop": {"r²SCAN+rVV10": 0.337, "PBEsol": 0.32, "RPBE": 0.207}, "energy at the step's foot, from the terrace": {"r²SCAN+rVV10": -0.676, "PBEsol": -0.656, "RPBE": -0.517}, "adsorption energy at the step's foot": {"r²SCAN+rVV10": -2.521, "PBEsol": -2.413, "RPBE": -1.581}}, "agreement_between_methods": ["The barrier for hopping along the step's foot spans 0.089 eV among these 3 methods, or 27% of their mean size.", "The adsorption energy at the step's foot spans 0.940 eV among these 3 methods, or 43% of their mean size.", "They agree on the sign of each energy that more than one of them gives."], "rates_per_second": {"about": "At 25, 100, 250 and 400 °C, for crossing one copy of that saddle from the site that its barrier counts from, by transition-state theory with no tunnelling or recrossing. Every method takes r²SCAN+rVV10's prefactors, which treat the adatom alone, on a held slab, as a quantum harmonic oscillator. The prefactors haven't been checked against measurements, and an error of 0.1 eV in a barrier changes a rate 49-fold at 25 °C and 5.6-fold at 400 °C.", "hopping on the terrace": {"prefactor": "1.8e12, 1.8e12, 1.8e12, 1.8e12 (from vibrations of 1.3, 3.3 and 5.0 THz at the site, and 2.5 and 4.9 THz across the saddle)", "r²SCAN+rVV10": "6.0e7, 4.8e8, 5.1e9, 1.9e10", "PBEsol": "1.0e8, 7.4e8, 6.9e9, 2.4e10", "RPBE": "1.5e9, 6.3e9, 3.2e10, 7.9e10", "fastest_over_slowest": "25, 13, 6.3, 4.2"}, "hopping along the step's foot": {"prefactor": "2.6e12, 2.6e12, 2.6e12, 2.6e12 (from vibrations of 2.5, 3.7 and 5.0 THz at the site, and 3.5 and 4.9 THz across the saddle)", "r²SCAN+rVV10": "1.4e6, 2.5e7, 6.9e8, 4.3e9", "PBEsol": "3.5e6, 5.3e7, 1.2e9, 6.5e9", "RPBE": "4.4e7, 4.0e8, 4.9e9, 2.0e10", "fastest_over_slowest": "32, 16, 7.2, 4.6"}, "descending by a hop": {"prefactor": "2.8e12, 2.7e12, 2.7e12, 2.7e12 (from vibrations of 1.4, 2.9 and 4.8 THz at the site, and 1.8 and 4.0 THz across the saddle)", "r²SCAN+rVV10": "6.4e3, 3.4e5, 3.3e7, 4.1e8", "PBEsol": "1.2e4, 5.7e5, 4.7e7, 5.4e8", "RPBE": "5.6e6, 7.7e7, 1.5e9, 8.2e9", "fastest_over_slowest": "8.7e2, 2.2e2, 47, 20"}}, "sites_and_saddles_in_r²SCAN+rVV10": {"terrace site": {"nearest_neighbours_A": "2 Mo at 2.57, 1 Mo at 2.94, 1 Mo at 2.95", "distance_beyond_the_edge's_row_A": -3.75, "height_over_the_edge's_row_A": 2.08, "most_displaced_atom_of_the_slab": "Mo, by 0.06 Å", "adatom's_Bader_charge_e": -0.11, "adatom's_Hirshfeld_moment_muB": 0.0, "cell's_moment_muB": 0.99, "change_in_the_work_function_eV": -0.12, "atoms_around_the_adatom_A": "Zn 0.00 0.00 0.00; Mo -0.93 -1.65 -1.74; Mo 0.92 0.92 -2.22; Mo 1.83 -1.59 -1.67; Mo -1.83 0.90 -2.14; Mo -0.03 -0.79 -4.04"}, "saddle on the terrace": {"energy_over_the_terrace_site_eV": 0.265, "nearest_neighbours_A": "1 Mo at 2.58, 1 Mo at 2.59", "distance_beyond_the_edge's_row_A": -3.76, "height_over_the_edge's_row_A": 2.23, "most_displaced_atom_of_the_slab": "Mo, by 0.09 Å", "adatom's_Bader_charge_e": -0.05, "adatom's_Hirshfeld_moment_muB": 0.0, "cell's_moment_muB": 0.99, "change_in_the_work_function_eV": -0.21, "adatom's_rough_share_of_the_motion_along_the_path": 0.99, "atoms_around_the_adatom_A": "Zn 0.00 0.00 0.00; Mo -0.49 0.91 -2.37; Mo 0.53 -1.72 -1.87; Mo -2.24 -1.61 -1.86; Mo 2.26 0.83 -2.31; Mo -3.17 0.86 -2.32; Mo 3.21 -1.65 -1.85"}, "site at the brink": {"energy_over_the_terrace_site_eV": 0.09, "nearest_neighbours_A": "1 Mo at 2.60, 1 Mo at 2.61, 1 Mo at 2.85, 1 Mo at 3.10", "distance_beyond_the_edge's_row_A": -1.29, "height_over_the_edge's_row_A": 2.1, "most_displaced_atom_of_the_slab": "Mo, by 0.06 Å", "adatom's_Bader_charge_e": -0.11, "adatom's_Hirshfeld_moment_muB": 0.0, "cell's_moment_muB": 1.11, "change_in_the_work_function_eV": -0.06, "atoms_around_the_adatom_A": "Zn 0.00 0.00 0.00; Mo -0.75 -1.70 -1.82; Mo 1.08 0.83 -2.23; Mo -1.66 0.83 -2.17; Mo 1.95 -1.63 -1.77; Mo 0.10 -0.90 -4.04"}, "saddle of the descent by a hop": {"energy_over_the_terrace_site_eV": 0.602, "nearest_neighbours_A": "1 Mo at 2.63, 1 Mo at 2.74", "distance_beyond_the_edge's_row_A": 1.02, "height_over_the_edge's_row_A": 2.06, "most_displaced_atom_of_the_slab": "Mo, by 0.05 Å", "adatom's_Bader_charge_e": -0.02, "adatom's_Hirshfeld_moment_muB": 0.0, "cell's_moment_muB": 1.09, "change_in_the_work_function_eV": -0.18, "adatom's_rough_share_of_the_motion_along_the_path": 0.99, "atoms_around_the_adatom_A": "Zn 0.00 0.00 0.00; Mo -1.28 0.62 -2.21; Mo 1.50 0.60 -2.21; Mo 0.54 3.09 -2.63; Mo 0.53 -1.17 -3.92; Mo -2.18 3.09 -2.60; Mo -4.00 0.62 -2.20"}, "site at the step's foot": {"energy_over_the_terrace_site_eV": -0.676, "nearest_neighbours_A": "1 Mo at 2.57, 1 Mo at 2.69, 1 Mo at 2.73, 1 Mo at 2.91, 1 Mo at 3.08", "distance_beyond_the_edge's_row_A": 2.57, "height_over_the_edge's_row_A": 0.0, "most_displaced_atom_of_the_slab": "Mo, by 0.09 Å", "adatom's_Bader_charge_e": -0.16, "adatom's_Hirshfeld_moment_muB": 0.0, "cell's_moment_muB": 1.02, "change_in_the_work_function_eV": 0.01, "atoms_around_the_adatom_A": "Zn 0.00 0.00 0.00; Mo 0.95 0.76 -2.26; Mo -0.90 -1.79 -1.80; Mo -0.91 2.53 -0.46; Mo -1.82 0.72 -2.15; Mo 1.80 2.45 -0.47; Mo 1.82 -1.75 -1.78"}, "saddle along the step's foot": {"energy_over_the_terrace_site_eV": -0.304, "nearest_neighbours_A": "1 Mo at 2.59, 1 Mo at 2.67, 1 Mo at 2.71", "distance_beyond_the_edge's_row_A": 2.65, "height_over_the_edge's_row_A": 0.15, "most_displaced_atom_of_the_slab": "Mo, by 0.06 Å", "adatom's_Bader_charge_e": -0.07, "adatom's_Hirshfeld_moment_muB": 0.0, "cell's_moment_muB": 1.02, "change_in_the_work_function_eV": -0.02, "adatom's_rough_share_of_the_motion_along_the_path": 0.97, "atoms_around_the_adatom_A": "Zn 0.00 0.00 0.00; Mo -0.53 0.81 -2.40; Mo 0.41 -1.74 -1.98; Mo 0.41 2.60 -0.63; Mo 2.20 0.79 -2.34; Mo -2.29 -1.70 -1.95; Mo -2.30 2.55 -0.63; Mo 3.13 -1.70 -1.97; Mo 3.09 2.57 -0.63; Mo -3.24 0.79 -2.35"}}, "clean_surface": {"work_function_eV": {"r²SCAN+rVV10": 4.47, "PBEsol": 4.47, "RPBE": 4.2}, "largest_Hirshfeld_moment_of_an_atom_muB": {"r²SCAN+rVV10": 0.27, "PBEsol": 0.0, "RPBE": 0.0}}, "free_atom": {"moment_muB": {"r²SCAN+rVV10": 0.0, "PBEsol": 0.0, "RPBE": 0.0}}, "notes_on_the_results": {"doubts": ["The clean slab is magnetic in r²SCAN+rVV10 (up to 0.27 μB on an atom), but not in PBEsol and RPBE. That magnetism may be an error of the functional, which its values then carry."]}, "run_times": ["r²SCAN+rVV10 relaxation of a bulk metal in the DFT code (1 atoms): 9 s on 8 vCPUs (AMD EPYC).", "r²SCAN+rVV10 relaxation of a clean slab (80 atoms): 1,062 s on 16 vCPUs (AMD EPYC).", "search for sites and paths on the learned potential PET-MAD-S v1.6.0 (81 atoms): 241 s on 8 vCPUs (Intel Xeon).", "r²SCAN+rVV10 single points that steer the search in the DFT code, 4 runs (81 atoms): 289 to 394 s each on 16 vCPUs (AMD EPYC, Intel Xeon).", "search for sites and paths on the learned potential PET-OMAD-S v1.0.0, corrected to the DFT points so far, 2 runs (81 atoms): 447 to 501 s each on 8 vCPUs (AMD EPYC).", "r²SCAN+rVV10 points that settle a minimum, and its search for lower states, in the DFT code, 3 runs (81 atoms): 1,558 to 3,433 s each on 16 vCPUs (AMD EPYC, Intel Xeon).", "r²SCAN+rVV10 points that settle a saddle, and its search for lower states, in the DFT code, 3 runs (81 atoms): 1,261 to 2,625 s each on 16 vCPUs (AMD EPYC, Intel Xeon).", "r²SCAN+rVV10 single point of a clean slab, with the search for lower states, in the DFT code (80 atoms): 1,233 s on 16 vCPUs (AMD EPYC).", "r²SCAN+rVV10 states of a free atom in the DFT code (1 atoms): 23 s on 8 vCPUs (AMD EPYC).", "r²SCAN+rVV10 single points for the adatom's vibrations in the DFT code, 6 runs (81 atoms): 1,033 to 2,315 s each on 16 vCPUs (AMD EPYC, Intel Xeon).", "PBEsol relaxation of a bulk metal in the DFT code (1 atoms): 7 s on 8 vCPUs (AMD EPYC).", "PBEsol relaxation of a clean slab, 2 runs (80 atoms): 63 to 334 s each on 16 vCPUs (AMD EPYC).", "PBEsol single point of a clean slab, with the search for lower states, in the DFT code (80 atoms): 290 s on 16 vCPUs (AMD EPYC).", "PBEsol states of a free atom in the DFT code (1 atoms): 11 s on 8 vCPUs (AMD EPYC).", "PBEsol points that settle a minimum, and its search for lower states, in the DFT code, 3 runs (81 atoms): 311 to 724 s each on 16 vCPUs (AMD EPYC, Intel Xeon).", "PBEsol points that settle a saddle, and its search for lower states, in the DFT code, 3 runs (81 atoms): 553 to 1,234 s each on 16 vCPUs (AMD EPYC, Intel Xeon).", "RPBE relaxation of a bulk metal in the DFT code (1 atoms): 7 s on 8 vCPUs (AMD EPYC).", "RPBE relaxation of a clean slab, 2 runs (80 atoms): 54 to 359 s each on 16 vCPUs (AMD EPYC).", "RPBE single point of a clean slab, with the search for lower states, in the DFT code (80 atoms): 329 s on 16 vCPUs (AMD EPYC).", "RPBE states of a free atom in the DFT code (1 atoms): 7 s on 8 vCPUs (AMD EPYC).", "RPBE points that settle a minimum, and its search for lower states, in the DFT code, 3 runs (81 atoms): 399 to 1,325 s each on 16 vCPUs (AMD EPYC, Intel Xeon).", "RPBE points that settle a saddle, and its search for lower states, in the DFT code, 3 runs (81 atoms): 462 to 611 s each on 16 vCPUs (AMD EPYC)."]}